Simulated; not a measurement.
{"formula": "K3CdB5O10", "space_group": "P2_1/c", "property": "relaxed structure and ground state", "method": {"name": "revPBE+D3", "program": "dft", "in_general": "The crystal is relaxed with density functional theory in a plane-wave PAW code, using revPBE+D3, with spin. That is revPBE, a GGA functional, with the D3(BJ) correction for dispersion forces. DFT starts from a learned potential's guess (PET-MAD or PET-OMat) where that lies near the starting structure, and from the starting structure too where the guess goes far. A few collinear magnetic orders are tried wherever a moment survives, and the relaxation keeps the starting symmetry unless such an order lowers it. All this is at 0 K, for perfectly ordered crystals, without zero-point energy, spin–orbit coupling or a Hubbard U."}, "values": {"volume_Å3_per_atom": 14.1, "density_g_per_cm3": 2.75, "formation_energy_eV_per_atom": -2.189, "band_gap_eV": 4.02, "least_direct_gap_eV": 4.09, "magnetic_order": "none"}, "structure": {"cell": {"a": 7.616, "b": 19.23, "c": 8.429, "beta": 119.79}, "sites": [["K", "4e", 0.1302, 0.0774, 0.1422], ["K", "4e", 0.1462, 0.0687, 0.695], ["K", "4e", 0.2798, 0.7484, 0.0696], ["Cd", "4e", 0.3774, 0.5951, 0.3554], ["B", "4e", 0.0552, 0.19, 0.3526], ["B", "4e", 0.3022, 0.2155, -0.0074], ["B", "4e", 0.342, 0.5741, 0.9859], ["B", "4e", 0.3565, 0.5704, 0.6993], ["B", "4e", 0.4246, 0.1584, 0.5553], ["O", "4e", 0.0995, 0.2382, 0.8854], ["O", "4e", 0.131, 0.6717, 0.2765], ["O", "4e", 0.206, 0.1416, 0.4534], ["O", "4e", 0.2638, 0.5471, 0.0852], ["O", "4e", 0.2711, 0.5475, 0.8069], ["O", "4e", 0.3006, 0.5362, 0.5404], ["O", "4e", 0.3319, 0.1463, 0.0105], ["O", "4e", 0.4556, 0.235, 0.5702], ["O", "4e", 0.4791, 0.6288, 0.0464], ["O", "4e", 0.4851, 0.6274, 0.7584]], "relaxed_in": "revPBE+D3", "starting_structure": "a measured one from the Crystallography Open Database", "before_relaxation": {"space_group": "P2_1/c", "cell": {"a": 7.671, "b": 19.177, "c": 8.287, "beta": 120.98}, "sites": [["K", "4e", 0.1346, 0.0781, 0.1411], ["K", "4e", 0.1557, 0.0655, 0.7015], ["K", "4e", 0.2741, 0.7474, 0.0544], ["Cd", "4e", 0.3726, 0.5973, 0.3479], ["B", "4e", 0.0626, 0.1896, 0.3656], ["B", "4e", 0.309, 0.2165, 0.0004], ["B", "4e", 0.3367, 0.5742, 0.9767], ["B", "4e", 0.3502, 0.5694, 0.6865], ["B", "4e", 0.4313, 0.1584, 0.5632], ["O", "4e", 0.108, 0.2398, 0.8995], ["O", "4e", 0.1278, 0.6717, 0.2573], ["O", "4e", 0.213, 0.1415, 0.4584], ["O", "4e", 0.2631, 0.5475, 0.0768], ["O", "4e", 0.2666, 0.5473, 0.794], ["O", "4e", 0.2968, 0.5353, 0.5273], ["O", "4e", 0.3392, 0.1478, 0.0156], ["O", "4e", 0.4624, 0.2343, 0.5782], ["O", "4e", 0.4744, 0.6282, 0.0375], ["O", "4e", 0.4754, 0.6268, 0.7457]]}}, "measured": ["Measured at an unlisted temperature: a = 7.671 Å, b = 19.177 Å, c = 8.287 Å and β = 120.98° (Yu et al., Journal of Solid State Chemistry, 2011; COD 1563216). The relaxed volume is 2.5% larger. In the measured cell, the relaxed fractional coordinates put every atom within 0.15 Å of its measured place."], "notes_on_the_results": {"notes": ["Relaxed K₃CdB₅O₁₀: space group P2_1/c, 76 atoms in the primitive cell, 14.10 Å³ per atom, 2.75 g/cm³", "Neighbours: K1 has 7 O at 2.65 to 3.01 Å [1 more O at 3.54 Å]. K2 has 7 O at 2.69 to 3.24 Å [2 more O at 3.71 to 3.73 Å]. K3 has 8 O at 2.64 to 3.48 Å [3 more O at 3.84 to 3.91 Å]. Cd has 4 O at 2.16 to 2.23 Å [CdO₄, with angles of 94 to 120°]. B1, B2, B3 and B4 have 3 O at 1.34 to 1.42 Å. B5 has 4 O (1 at 1.48 and 3 at 1.49 Å). O1 has 2 B at 1.42 Å (120° apart) and 2 K at 3.11 and 3.48 Å. O2 and O6 have 1 B at 1.34 to 1.36 Å, 1 Cd at 2.21 to 2.23 Å (B–O–Cd 112 to 145°) and 3 K at 2.64 to 3.24 Å. O3, O8, O9 and O10 have 2 B at 1.39 to 1.49 Å (124 to 125° apart) and 2 K at 2.69 to 2.99 Å. O4 and O7 have 1 B at 1.35 Å, 1 Cd at 2.16 to 2.20 Å (B–O–Cd 114 to 125°) and 2 K at 2.65 to 2.86 Å. O5 has 2 B at 1.42 Å (121° apart) and 2 K at 2.72 and 3.20 Å. The shortest K–B distance is 3.03 Å, K–Cd 3.53 Å and K–K 3.72 Å.", "Formation energy: −2.189 eV per atom, from bcc K (space group Im-3m), hcp Cd (space group P6_3/mmc), α-rhombohedral B (space group R-3m) and O₂ molecules.", "Magnetism: no moments survive from a start with parallel spins.", "Band gap (revPBE+D3): 4.02 eV, indirect, from a point near k = (0.29, 0, −0.4) to Γ. The least direct gap is 4.09 eV, at Γ. Here k is in the reciprocal axes of the conventional cell."]}, "run_times": {"this_calculation": ["The learned potential PET-MAD, first guess at the structure, which DFT may not use (76 atoms): 24 s on 4 vCPUs (Intel Xeon).", "revPBE+D3 single point, 2 runs (76 atoms): 22 s (48 k-points) and 23 s (10 k-points, spin-polarised) on 16 vCPUs (AMD EPYC).", "revPBE+D3 relaxation (76 atoms, 10 k-points, 9 steps): 30 s on 16 vCPUs (AMD EPYC).", "revPBE+D3 single point with band energies, 3 runs (76 atoms, 10 k-points): from 17 s (bands at 15 k-points) to 1.8 min (bands at 43 k-points) on 16 vCPUs (AMD EPYC), summing to 2.4 min.", "s-dftd3, D3 dispersion energies at several volumes (76 atoms): 1 s on 4 vCPUs (Intel Xeon).", "Together these used 60 vCPU-minutes."]}}